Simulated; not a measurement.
{"formula": "RbTlBe2F6", "space_group": "Imma", "property": "relaxed structure and formation energy", "method": {"name": "r²SCAN", "program": "our DFT code", "known_error": "On oxides and halides in our tests, it missed measured formation enthalpies by 0.07 eV per atom and volumes by 1% on average. Its competing phases and elements may have used any of our builds. Put on one zero, their energies agreed within 0.13 meV per atom in nine of ten, but about one magnetic run in fifty ended in another state."}, "notes": ["A learned potential took the relaxation's first steps, and DFT finished it. No distortion of lower symmetry was looked for, except any that an order of spins or orbitals brings, so the crystal may be unstable against one.", "The values with spin–orbit coupling rest on a further run, with no atom moved. All the others leave it out. In our tests on six compounds, our DFT code and VASP differed by 0.01 eV per atom on average in the coupling's effect on the formation energy.", "The hull is built from a list of measured and predicted phases of these elements, in the same method. Most of those were relaxed by a learned potential and then loosely by DFT, which in a few left the potential's cell as it was.", "Without spin–orbit coupling, which lowers free atoms of Tl, Pb, Bi and Po, the cohesive energy is too high.", "A label such as F1 counts that element's sites, in the structure's order.", "The formation energy is relative to bcc Rb, hcp Tl, hcp Be and F₂ molecules.", "Our list of phases has no other structure of this formula, so none was compared.", "Without spin–orbit coupling, the gap in r²SCAN of a halide of Tl or Pb is typically about 10% too narrow.", "With spin–orbit coupling a gap in r²SCAN is usually too narrow, so it needn't be nearer the real one than the gap without."], "caution": "Some of these results are doubtful; see the notes after them.", "values": {"formation_energy_eV_per_atom": -3.097, "energy_above_hull_meV_per_atom": 48, "cohesive_energy_eV_per_atom": 4.67, "band_gap_eV": 4.86, "gap_is_direct": true, "least_direct_gap_eV": 4.86, "density_g_per_cm3": 4.61, "volume_Å3_per_atom": 15.19, "magnetic_order": "none", "formation_energy_with_spin_orbit_eV_per_atom": -3.077, "band_gap_with_spin_orbit_eV": 4.57, "least_direct_gap_with_spin_orbit_eV": 4.57, "dimensions_of_bonding": 3, "is_polar": false, "nearest_neighbours_Å": {"Be–F": 1.5, "Tl–F": 2.76, "Rb–F": 2.9}, "neighbours": {"Rb": "10 F (2 at 2.90, 4 at 2.92 and 4 at 2.97 Å)", "Tl": "6 F (4 at 2.76 and 2 at 2.92 Å) [4 more F at 3.40 Å]", "Be": "4 F (2 at 1.50 and 2 at 1.64 Å) [BeF₄ tetrahedron, angles 89 to 121°]", "F1": "2 Be at 1.64 Å (91° apart), 1 Rb at 2.90 Å and 1 Tl at 2.92 Å", "F2": "1 Be at 1.50 Å, 1 Tl at 2.76 Å and 2 Rb at 2.92 and 2.97 Å"}, "shortest_distances_of_other_pairs_Å": {"Be–Be": 2.33, "Rb–Be": 3.51, "Rb–Rb": 3.57, "Rb–Tl": 3.58, "Tl–Tl": 3.64, "Tl–Be": 3.77}, "lowest_mixture_of_other_formulas": [{"formula": "RbBeF3", "space_group": "Pnma", "share_of_atoms": 0.5, "formation_energy_eV_per_atom": -3.378, "structure_is_by_analogy": true}, {"formula": "TlBeF3", "space_group": "Pnma", "share_of_atoms": 0.5, "formation_energy_eV_per_atom": -2.912, "structure_is_from": "Alexandria"}], "energy_above_that_mixture_meV_per_atom": 48}, "structure": {"cell": {"a": 7.134, "b": 10.972, "c": 7.76}, "sites": [["Rb", "4e", 0, 0.25, 0.2403], ["Tl", "4e", 0, 0.25, 0.7017], ["Be", "8f", 0.1631, 0, 0], ["F", "8h", 0, 0.0064, 0.8521], ["F", "16j", 0.2336, 0.1185, 0.4869]], "relaxed_in": "r²SCAN", "before_relaxation": {"source": "a calculated one from the Alexandria database", "space_group": "C2/c", "cell": {"a": 11.14, "b": 10.026, "c": 6.441, "beta": 103.78}, "sites": [["Rb", "4e", 0, 0.0981, 0.25], ["Tl", "4e", 0, 0.6178, 0.25], ["Be", "8f", 0.2499, 0.3125, 0.3444], ["F", "8f", 0.1272, 0.1388, 0.6878], ["F", "8f", 0.1327, 0.3395, 0.1774], ["F", "8f", 0.2366, 0.3478, 0.5885]]}}, "notes_on_the_results": {"notes": ["The crystal's relaxation moved far from the starting structure.", "The crystal's relaxation began in space group C2/c with 20 atoms in the primitive cell, and ended within 0.03 Å of the higher symmetry of space group Imma.", "Through its 6 F, Tl shares corners with 8 Be. Through its 4 F, Be shares an edge with 1 Be, and corners with 4 Tl. That count leaves out Rb.", "No moments survive from a start with parallel spins.", "The band gap is direct, at the zone-boundary point k = (0, 1, 0). Here k is in the reciprocal axes of the conventional cell."]}, "run_times": {"relaxation_and_ground_state": ["The learned potential PET-MAD, first guess at the structure, which DFT may not use (20 atoms): 14 s on 4 vCPUs (AMD EPYC).", "Our DFT code, r²SCAN single point, 3 runs (20 atoms): from 14 s (3×3×3 k-mesh) to 26 s (30 k-points, spin-polarised) on 4 vCPUs (Intel Xeon), summing to 62 s.", "Our DFT code, r²SCAN relaxation, 2 runs (20 atoms): 6 s (45 k-points, 2 steps) and 24 s (30 k-points, 17 steps) on 16 vCPUs (Intel Xeon).", "Our DFT code, r²SCAN single point with band energies (20 atoms, 45 k-points, bands at 54 k-points): 9 s on 16 vCPUs (Intel Xeon).", "Our DFT code, r²SCAN single point with band energies (20 atoms, 45 k-points, bands at 4 k-points): 12 s on 4 vCPUs (Intel Xeon).", "Our DFT code, r²SCAN+SOC single point with band energies, 2 runs (20 atoms, 3×3×3 k-mesh): 10 s (with a search for the band edges over many further k-points) and 25 s (bands at 9 k-points) on 16 vCPUs (Intel Xeon).", "Together these used 26 vCPU-minutes."]}}